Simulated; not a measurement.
{"formula": "GaVO4", "space_group": "Cmcm", "property": "Seebeck coefficient against doping and temperature", "of": {"carriers": "electrons"}, "method": {"name": "Boltzmann equation at a constant relaxation time, on r²SCAN's bands with spin–orbit coupling", "program": "The DFT code and BoltzTraP2 26.3.1"}, "notes": ["BoltzTraP2 interpolated the bands from 132 k-points that symmetry leaves distinct, and misses further points near the edges by about 1 meV.", "Each mass is that of one parabolic band with as many electrons and the same conductivity or Seebeck coefficient.", "The values without an axis are for grains of all orientations side by side.", "While one sign of carrier conducts, the coefficient depends on how the relaxation time changes with energy, and not on its length. The second set of values has scattering in proportion to the density of states, which in doped crystals missed measurements by more, nearly always falling short, and sometimes had the wrong sign.", "Doping only moves the Fermi level in the static crystal's bands, which is crude at 10²¹ per cm³. Phonon drag and polarons are left out, and whether the crystal can be so doped or so heated isn't calculated.", "The remaining notes are on the crystal's structure and ground state.", "In our tests on thirteen oxides of pentavalent V, the gap in r²SCAN was from 13% narrower than the measured one to 30% wider, and more often wider."], "caution": "Some of these results are doubtful; see the notes after them.", "structure": {"cell": {"a": 5.576, "b": 8.194, "c": 6.017}, "sites": [["Ga", "4a", 0, 0, 0], ["V", "4c", 0, 0.3579, 0.25], ["O", "8f", 0, 0.238, 0.0297], ["O", "8g", 0.2338, 0.9794, 0.25]], "relaxed_in": "r²SCAN", "starting_structure": "a calculated one from the Alexandria database"}, "values": {"net_doping_per_cm3": [1e+18, 1e+19, 1e+20, 1e+21], "seebeck_coefficient_microvolt_per_K": {"300 K": [-802, -604, -407, -224], "600 K": [-872, -674, -476, -278], "900 K": [-892, -693, -495, -295]}, "seebeck_coefficient_with_scattering_by_density_of_states_microvolt_per_K": {"300 K": [-702, -504, -308, -137], "600 K": [-828, -630, -433, -243], "900 K": [-875, -676, -478, -282]}, "seebeck_coefficient_by_axis_microvolt_per_K": {"a": {"300 K": [-867, -669, -470, -272], "600 K": [-896, -698, -499, -299], "900 K": [-904, -706, -507, -306]}, "b": {"300 K": [-812, -613, -417, -231], "600 K": [-878, -679, -481, -283], "900 K": [-898, -700, -501, -302]}, "c": {"300 K": [-756, -558, -362, -181], "600 K": [-840, -641, -443, -247], "900 K": [-868, -670, -471, -272]}}, "conductivity_over_relaxation_time_1e18_per_ohm_m_s": {"300 K": [0.0057, 0.057, 0.56, 5.3], "600 K": [0.0043, 0.043, 0.43, 4.2], "900 K": [0.0034, 0.034, 0.34, 3.3]}, "conductivity_over_relaxation_time_by_axis_1e18_per_ohm_m_s": {"a": {"300 K": [0.0049, 0.049, 0.5, 5.4], "600 K": [0.0052, 0.052, 0.52, 5.3], "900 K": [0.0045, 0.045, 0.45, 4.5]}, "b": {"300 K": [0.0041, 0.041, 0.41, 3.9], "600 K": [0.0033, 0.033, 0.33, 3.2], "900 K": [0.0027, 0.027, 0.27, 2.6]}, "c": {"300 K": [0.008, 0.08, 0.78, 6.5], "600 K": [0.0044, 0.044, 0.43, 4.0], "900 K": [0.003, 0.03, 0.3, 2.9]}}, "fermi_level_above_the_conduction_band_bottom_eV": {"300 K": [-0.17, -0.11, -0.05, 0.02], "600 K": [-0.41, -0.29, -0.17, -0.05], "900 K": [-0.66, -0.48, -0.31, -0.12]}, "conductivity_mass_in_electron_masses": {"300 K": [5.0, 5.0, 5.0, 5.3], "600 K": [6.6, 6.6, 6.6, 6.8], "900 K": [8.3, 8.3, 8.3, 8.5]}, "seebeck_mass_in_electron_masses": {"300 K": [11, 11, 11, 12], "600 K": [9.4, 9.4, 9.4, 9.2], "900 K": [7.3, 7.3, 7.3, 7.0]}, "highest_power_factor_over_relaxation_time_1e10_W_per_m_K2_s": {"300 K": 27, "600 K": 32, "900 K": 29}, "doping_at_that_power_factor_per_cm3": {"300 K": 1e+21, "600 K": 1e+21, "900 K": 1e+21}, "seebeck_coefficient_at_that_power_factor_microvolt_per_K": {"300 K": -224, "600 K": -278, "900 K": -295}, "gap_of_these_bands_eV": 3.56}, "ground_state": {"method": "r²SCAN", "program": "dft", "energy_above_hull_meV_per_atom": 0, "magnetic_order": "none"}, "notes_on_the_results": {"notes": ["The bands have a gap of 3.56 eV, against a gap of 3.56 eV without spin–orbit coupling.", "Within 0.3 eV of their bottom, the conduction bands have minima at the zone-boundary point k = (0, 1, 0) (one valley), at a point near k = (0.26, 1, 0.02) (2 valleys, 0.04 eV higher), at Γ (one valley, 0.04 eV higher) and at Γ (one valley, 0.24 eV higher). Here k is in the reciprocal axes of the conventional cell. Valleys with a barrier of under 15 meV between them count as one.", "The highest power factor is sought among the dopings of 10¹⁷ to 10²¹ per cm³ that give the coefficient the carriers' own sign, and leave the Fermi level within 0.5 eV of the gap. At 300, 600 and 900 K it is still rising at one of those limits."], "on_the_method": {"known_error": "In our only tests with gaps over 1 eV in r²SCAN, on three oxides and TiCoSb, whose gaps reach 2.2 eV, it fell short of all 14 measured coefficients, typically by a third."}}, "run_times": {"this_property": ["r²SCAN+SOC single point with band energies, 2 runs (12 atoms, 60 k-points): 11 s (bands at 60 k-points) and 15 s (bands at 112 k-points) on 16 vCPUs (AMD EPYC).", "BoltzTraP2, band interpolation and Boltzmann transport (12 atoms, 13 bands, 132 irreducible k-points): 8 s on 4 vCPUs (AMD EPYC).", "BoltzTraP2, band interpolation and search for valleys (12 atoms, 13 bands, 132 irreducible k-points): 3 s on 4 vCPUs (AMD EPYC).", "Together these used 7.7 vCPU-minutes."]}}